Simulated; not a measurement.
{"formula": "Ba2LaTaO6", "space_group": "C2/m", "property": "point defect", "of": {"defect": "Ba on La's site"}, "method": {"name": "HSE06 supercell at one k-point, with the atoms held where r²SCAN left them after a search in PBEsol, and corrected for its size", "program": "VASP 6.6.1, with our DFT code for the band gap and the permittivities, and pydefect 0.10.1 for the correction", "known_error": "This sort of defect wasn't checked systematically, but donors' levels deeper than 0.1 eV were 0.3 eV from measured ones on average, and anion vacancies' 0.5 eV; it binds localised holes less deeply than our study in r²SCAN, by up to 2 eV in the widest gaps."}, "notes": ["Charges from +1 to −1 were calculated, in a supercell of 60 atoms whose images lie 10.5 Å apart. There, at one mean-value k-point, away from Γ, VASP relaxed ten defect structures with PBEsol, and then, with r²SCAN, the best at each charge that the defect held. A relaxation stops, often at its first step in the second functional, once it is predicted to gain under 4 meV more in the first or 8 meV in the second, and that gain is counted. One that runs out of steps may have up to 50 meV left. The size correction (after Kumagai and Oba) uses a static permittivity of 30 to 48 by axis.", "VASP then ran HSE06 on three of the defect's structures and on the perfect cell, with the atoms held. Those are the states that were stable in r²SCAN or might become so, and the hybrid hasn't tested any other charge. The valence-band top is the perfect cell's highest level, moved by r²SCAN's step from its k-point to the true top, and the gap of 5.1 eV is HSE06's by our DFT code. These values leave out spin–orbit coupling, which hardly changes the ground state's gap.", "This Ba has no valence electron left to give once the defect's charge is −1, so at +1 the further holes are on the host's atoms. Only the nearest neighbours are listed, so longer bonds may be left out.", "In such a compound of Ta, HSE06's gap may be too wide as well as too narrow, and the levels' depths err with it.", "The remaining notes are on the crystal's structure and ground state.", "In a wide-gap oxide of Ti, V, Nb, Ta, Mo or W, the gap in r²SCAN is typically 0 to 15% below the measured edge of absorption, by our tests."], "caution": "Some of these results are doubtful; see the notes after them.", "structure": {"cell": {"a": 10.533, "b": 6.094, "c": 6.169, "beta": 125.14}, "sites": [["Ba", "4i", 0.2479, 0, 0.7412], ["La", "2a", 0, 0, 0], ["Ta", "2d", 0, 0.5, 0.5], ["O", "4i", 0.2738, 0, 0.2023], ["O", "8j", 0.0394, 0.269, 0.3145]], "relaxed_in": "r²SCAN", "starting_structure": "a calculated one from the Materials Project"}, "values": {"host_band_gap_eV": 5.1, "stable_charges": [1, -1], "transition_levels": [{"charges": "+1/-1", "above_valence_band_eV": 0.97, "below_conduction_band_eV": 4.12}]}, "ground_state": {"method": "r²SCAN", "program": "our DFT code", "energy_above_hull_meV_per_atom": 0, "magnetic_order": "none"}, "notes_on_the_results": {"notes": ["As the Fermi level rises through the gap, the defect's charge goes from +1 to −1. (+1/−1) lies 0.97 eV above the valence-band top and 4.12 eV below the conduction-band bottom. It takes more than one electron at once (negative U), and there the charge 0 lies 0.22 eV higher.", "Counting from the valence-band top, the study from r²SCAN's energies, in the same gap, has (+1/0) at 0.81 eV; (0/−1) at 1.00 eV. That study's energy at a charge of 0 isn't plain r²SCAN's, whose self-interaction tends to spread a carrier. The trapped hole's energy is taken from its orbital, as calculated in the same structure without that carrier.", "At a charge of −1, it has 6 O at 2.53 Å, where La had 6 O at 2.39 Å. At a charge of +1, it has 6 O at 2.51 to 2.64 Å, where La had 6 O at 2.39 Å, and lies 0.3 Å off the site, and one O atom has moved 1.2 Å off its site, and two O have formed a bond of 1.50 Å.", "At a charge of +1, HSE06 leaves a force of 0.9 eV/Å, net of any in the perfect cell, on an atom, so that state might gain up to some tenths of an eV by relaxing. With self-interaction taken out, the study in r²SCAN traps a hole 1.00 eV from the valence-band top, at a charge of 0. Methods can differ by half an eV or more on such a carrier, even on one structure."]}, "run_times": {"this_property": ["Our DFT code, r²SCAN single point (10 atoms, 60 k-points): 7 s on 4 vCPUs (AMD EPYC).", "Our DFT code, HSE06 single point with band energies (10 atoms, 3×3×3 k-mesh, bands at 8 k-points): 31 s on 16 vCPUs (AMD EPYC).", "Our DFT code, r²SCAN single point with band energies (10 atoms, 5×5×5 k-mesh, bands at 4 k-points): 15 s on 4 vCPUs (Intel Xeon).", "Our DFT code, r²SCAN DFPT Γ-point phonons, permittivity and Born charges with their ground state (10 atoms, 60 k-points, further k-points of its own for the field's response): 18 s on 16 vCPUs (AMD EPYC).", "pydefect, finite-size charge corrections, 14 runs: 2 to 3 s each on 4 vCPUs, summing to 30 s.", "Its runs, timed or not, include those on the perfect crystal, and the semilocal search for the defect's structures."]}}